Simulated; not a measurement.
{"formula": "Fe3Si", "space_group": "Fm-3m", "property": "shifts of the vibrations at Γ with pressure", "method": {"name": "harmonic modes at Γ, from force constants by displacements in r²SCAN, in cells with 2% less and more volume, with the shape and atoms relaxed, in the same magnetic order", "program": "The DFT code, with our own scripts for the modes and their slopes", "known_error": "In our only test on a metal, Sb, the slope was nearly twice the measured one, while in 14 insulators without moments, half of 62 measured slopes, all under 10 cm⁻¹ per GPa, were met within 0.4."}, "notes": ["A Grüneisen parameter is −d ln ν/d ln V, and a slope is that times the frequency over the bulk modulus, both at zero pressure and 0 K.", "In our tests, two codes' Grüneisen parameters differed by up to 0.15 for lines above 170 cm⁻¹, and mostly by up to 0.4 for those from 90 to 150, and none under 90 was compared.", "The k-points can move a metal's low modes far: in our tests a denser mesh raised one by half in one metal, and made a large imaginary one real in another.", "The remaining notes are on the crystal's structure and ground state.", "A real form can lie above another if it is made at high pressure or temperature. DFT can also misrank two forms, as r²SCAN puts rutile above anatase, and hcp Co above bcc.", "r²SCAN puts the magnetic metals Cr, Fe and Co too low in energy beside many of their compounds, so one that has been made can seem unstable, most of all where that element is among its competing phases.", "r²SCAN can give a metal moments that are too large, or that the real one lacks, and can choose the wrong order."], "caution": "Some of these results are doubtful; see the notes after them.", "structure": {"cell": {"a": 5.621}, "sites": [["Fe", "4a", 0, 0, 0], ["Fe", "8c", 0.25, 0.25, 0.25], ["Si", "4b", 0.5, 0.5, 0.5]], "relaxed_in": "r²SCAN", "starting_structure": "a measured one from the Crystallography Open Database"}, "values": {"highest_mode_slope_cm-1_per_GPa": 3.1, "highest_mode_gruneisen_parameter": 1.65, "least_gruneisen_parameter_of_modes_from_50_cm-1": 1.65, "modes": [{"frequency_cm-1": 243, "symmetry": "T2g", "allowed_in": "Raman", "gruneisen_parameter": 2.6, "slope_cm-1_per_GPa": 3.4, "kinetic_energy_and_motion": "Fe 100%"}, {"frequency_cm-1": 260, "symmetry": "T1u", "allowed_in": "infrared", "gruneisen_parameter": 2.2, "slope_cm-1_per_GPa": 3.1, "kinetic_energy_and_motion": "Fe 76%, Si 24%"}, {"frequency_cm-1": 347, "symmetry": "T1u", "allowed_in": "infrared", "gruneisen_parameter": 1.65, "slope_cm-1_per_GPa": 3.1, "kinetic_energy_and_motion": "Si 62%, Fe 38%; stretches Fe–Si"}], "bulk_modulus_GPa": 184}, "ground_state": {"method": "r²SCAN", "program": "dft", "energy_above_hull_meV_per_atom": 15, "magnetic_order": "ferromagnetic"}, "notes_on_the_results": {"notes": ["If it's really a metal, free electrons largely hide the infrared lines.", "A separate calculation of its harmonic spectrum, by frozen waves, found no imaginary mode at its own wavevectors.", "The remaining notes are on the crystal's structure and ground state.", "The crystal lies 15 meV per atom above another structure of this formula, one from our own calculations in space group Pm-3n."]}, "run_times": {"this_property": ["r²SCAN relaxation in a fixed cell, 3 runs (4 atoms, 17×17×17 k-mesh, spin-polarised, 1 step): 7 to 10 s each on 16 vCPUs (AMD EPYC), summing to 26 s.", "r²SCAN finite-difference Γ-point phonons with their ground state, 3 runs (4 atoms, 17×17×17 k-mesh, spin-polarised): 50 to 64 s each on 16 vCPUs (AMD EPYC), summing to 2.8 min.", "Together these used 51 vCPU-minutes."]}}